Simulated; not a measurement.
{"formula": "BaCu2V2O8", "space_group": "I-42d", "property": "band gap and magnetic moments under pressure", "method": {"name": "r²SCAN, from cells of slightly less and more volume with the shape and atoms relaxed, at 0 K", "program": "dft", "known_error": "In our tests of r²SCAN on nine mostly stiff crystals without moments, the gap's dE/d ln V was on average 1.0 eV from the measured one and its dE/dP 7 meV per GPa, though a soft crystal's error per GPa can be many times that, and those tests say nothing of a magnet's slopes."}, "notes": ["The remaining notes are on the crystal's structure and ground state.", "r²SCAN can choose the wrong magnetic order, or give one to a crystal that really has none."], "caution": "The crystal's structure or ground state is in some doubt; see the notes after the results.", "values": {"gap_slope_with_pressure_meV_per_GPa": -40.0, "gap_slope_with_log_volume_eV": 2.61, "least_direct_gap_slope_with_log_volume_eV": 2.8, "log_moment_slope_with_log_volume": 0.14, "hydrostatic_bulk_modulus_GPa": 65.2}, "structure": {"cell": {"a": 12.83, "c": 8.095}, "sites": [["Ba", "4a", 0, 0, 0], ["Ba", "4b", 0, 0, 0.5], ["Cu", "16e", 0.1575, 0.176, 0.2568], ["V", "8d", 0.4481, 0.25, 0.125], ["V", "8d", 0.9016, 0.25, 0.125], ["O", "16e", 0.021, 0.663, 0.0321], ["O", "16e", 0.0244, 0.6594, 0.5245], ["O", "16e", 0.1285, 0.1832, 0.4887], ["O", "16e", 0.1728, 0.6768, 0.269]], "relaxed_in": "r²SCAN", "starting_structure": "a measured one from the Crystallography Open Database"}, "ground_state": {"method": "r²SCAN", "program": "dft", "energy_above_hull_meV_per_atom": 1, "band_gap_eV": 1.32, "magnetic_order": "antiferromagnetic"}, "notes_on_the_results": {"notes": ["With 2% less and more volume (steps of 0.02 in ln V), and the shape and atoms relaxed, in the same magnetic order, the pressure changes by +1.37 and −1.23 GPa, which is a bulk modulus of 65.2 GPa. Each 1% of volume changes a by 0.40% and c by 0.19%.", "The r²SCAN gap changes by −57 meV when squeezed and by +48 meV when stretched, so dE/d ln V is 2.61 eV and dE/dP is −40.0 meV per GPa.", "The least direct gap changes by −60 meV when squeezed and by +52 meV when stretched, so its dE/d ln V is 2.80 eV and its dE/dP is −43.0 meV per GPa.", "The integral of the spin density's size, which is 0.16 μB per atom, changes by −0.28% when squeezed and by +0.28% when stretched, so d ln m/d ln V is 0.14.", "The remaining notes are on the crystal's structure and ground state.", "Without a U, the gap in r²SCAN of a compound with moments on an open d shell can be several times too narrow."]}, "run_times": {"this_property": ["r²SCAN relaxation in a fixed cell, 6 runs (52 atoms, 81 k-points, spin-polarised): from 2.9 min (2 steps) to 5.7 min (5 steps) on 16 vCPUs (AMD EPYC), summing to 27 min.", "r²SCAN single point with band energies, 3 runs (52 atoms, 81 k-points, spin-polarised): from 2.0 min to 2.5 min (both of those: bands at 20 k-points) on 16 vCPUs (AMD EPYC), summing to 6.9 min.", "Together these used 9.1 vCPU-hours."]}}